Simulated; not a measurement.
{"formula": "C26H26F6N8O6Si", "space_group": "P-1", "property": "band gap", "method": {"name": "HSE06, without phonons or spin–orbit coupling, but for the values that name the coupling", "program": "dft", "known_error": ""}, "notes": ["Coordinates of k are in the reciprocal axes of the conventional cell."], "values": {"band_gap_eV": 2.9, "gap_type": "indirect", "valence_top_at": "zone-boundary point k = (0, 0, 0.5)", "conduction_bottom_at": "zone-boundary point k = (0.5, −0.5, 0)", "least_direct_gap_eV": 3.02, "least_direct_gap_at": "zone-boundary point k = (0.5, 0, −0.5)", "band_gap_with_spin_orbit_eV": 2.9}, "structure": {"cell": {"a": 6.304, "b": 7.644, "c": 14.89, "alpha": 105.18, "beta": 99.74, "gamma": 93.71}, "sites": [["Si", "1a", 0, 0, 0], ["C", "2i", 0.0886, 0.7698, 0.4483], ["C", "2i", 0.0848, 0.2143, 0.3911], ["C", "2i", 0.1245, 0.8716, 0.6165], ["C", "2i", 0.1189, 0.3156, 0.5606], ["C", "2i", 0.2123, 0.8629, 0.5369], ["C", "2i", 0.2052, 0.3096, 0.4811], ["C", "2i", 0.2671, 0.4938, 0.8882], ["C", "2i", 0.36, 0.2795, 0.3003], ["C", "2i", 0.3865, 0.7143, 0.8048], ["C", "2i", 0.4166, 0.5478, 0.8398], ["C", "2i", 0.3994, 0.7134, 0.145], ["C", "2i", 0.4148, 0.5578, 0.1763], ["C", "2i", 0.4475, 0.2388, 0.9029], ["O", "2i", 0.0511, 0.697, 0.286], ["O", "2i", 0.3547, 0.8437, 0.3715], ["O", "2i", 0.4678, 0.4085, 0.3614], ["N", "2i", 0.1709, 0.7697, 0.3642], ["N", "2i", 0.1654, 0.1953, 0.3087], ["N", "2i", 0.2872, 0.3438, 0.918], ["N", "2i", 0.4219, 0.2051, 0.2163], ["H", "2i", 0.0792, 0.1051, 0.249], ["H", "2i", 0.1328, 0.5693, 0.9051], ["H", "2i", 0.2172, 0.9481, 0.6856], ["H", "2i", 0.1775, 0.3057, 0.9554], ["H", "2i", 0.2155, 0.3845, 0.6296], ["H", "2i", 0.2615, 0.6747, 0.7402], ["H", "2i", 0.2691, 0.7963, 0.1579], ["H", "2i", 0.3264, 0.8171, 0.8575], ["H", "2i", 0.2939, 0.5205, 0.2136], ["H", "2i", 0.3721, 0.9303, 0.5427], ["H", "2i", 0.3657, 0.3758, 0.4887], ["H", "2i", 0.3167, 0.1171, 0.162], ["H", "2i", 0.4479, 0.1236, 0.932], ["F", "2i", -0.0027, 0.0028, 0.1143], ["F", "2i", 0.0399, 0.2332, 0.0314], ["F", "2i", 0.2697, -0.0044, 0.0198]], "relaxed_in": "r²SCAN+rVV10", "starting_structure": "a measured one from the Crystallography Open Database"}, "ground_state": {"method": "r²SCAN+rVV10", "program": "dft", "energy_above_hull_meV_per_atom": 267, "band_gap_eV": 2.16, "magnetic_order": "none"}, "notes_on_the_results": {"notes": ["Spin–orbit coupling doesn't change the gap in r²SCAN on this structure, and so is taken not to change HSE06's."]}, "run_times": {"this_property": ["HSE06 single point with band energies (73 atoms, 18 k-points, bands at 7 k-points): 58 s on 32 vCPUs (Intel Xeon).", "r²SCAN single point, 2 runs (73 atoms): 15 s (18 k-points) and 58 s (60 k-points) on 16 vCPUs (Intel Xeon).", "r²SCAN single point with band energies, 2 runs (73 atoms, 18 k-points): 22 s (bands at 52 k-points) and 41 s (bands at 37 k-points) on 16 vCPUs (Intel Xeon).", "r²SCAN+SOC single point with band energies (73 atoms, 18 k-points, with a search for the band edges over many further k-points): 42 s on 16 vCPUs (Intel Xeon).", "Together these used 78 vCPU-minutes.", "Of these, the runs added for a study of the band edges with spin–orbit coupling (methods run: r²SCAN, r²SCAN+SOC) used 47 vCPU-minutes.", "A calculation may also rest on runs that weren't added for it."]}}